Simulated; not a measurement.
{"formula": "La2AlCrS6", "space_group": "P2_1/c", "property": "refractive index and optical absorption", "method": {"name": "r²SCAN by independent particles, moved to HSE06's gap, without excitons, local fields, phonons or spin–orbit coupling", "program": "dft", "known_error": "We have no test on magnets, and in our tests on 54 other crystals with direct gaps over 1.2 eV, it missed the refractive index measured below the gap by 3% on average."}, "notes": ["In a magnet one shift for all transitions is crude, and those within an ion's own shell, which colour many such crystals, are missing. r²SCAN misplaces the f levels of La, so the transitions from or to them are unreliable.", "HSE06 can open a false gap in a magnetic chalcogenide, pnictide or intermetallic compound of V, Cr, Fe, Co or Ni that is really a metal, or make a real gap far too wide: in one of our tests three times the measured one.", "The onsets share the error of HSE06's gap. In our tests on 44 magnetic insulators of 3d metals, HSE06 missed the measured gap, mostly an edge of absorption, by 0.7 eV on average, and was usually too wide.", "The remaining notes are on the crystal's structure and ground state.", "r²SCAN can choose the wrong magnetic order, or give one to a crystal that really has none."], "caution": "Some of these results are doubtful; see the notes after them.", "values": {"refractive_index_at_long_wavelengths": 2.79, "electronic_permittivity": 7.77, "refractive_index_at_589_nm": 3.2, "refractive_index_at_589_nm_by_polarisation": {"nearly perpendicular to the bc plane": 3.13, "at 5° from c": 3.2, "along b": 3.27}, "birefringence_at_long_wavelengths": 0.046, "birefringence_at_589_nm": 0.137, "abbe_number": null, "onset_of_direct_absorption_at_1_per_μm_eV": 2.02, "onset_above_band_gap_eV": 0.29, "onset_of_direct_absorption_at_10_per_μm_eV": 2.58, "direct_absorption_at_589_nm_per_μm": 1.9, "efficiency_of_an_ideal_solar_cell_0.5_μm_thick_by_direct_absorption_percent": 18.8}, "structure": {"cell": {"a": 6.442, "b": 6.902, "c": 11.28, "beta": 124.65}, "sites": [["La", "4e", 0.2783, 0.0907, 0.749], ["Al", "2a", 0, 0, 0], ["Cr", "2d", 0.5, 0, 0.5], ["S", "4e", 0.1532, 0.0107, 0.2489], ["S", "4e", 0.2369, 0.6937, 0.046], ["S", "4e", 0.3563, 0.1927, 0.046]], "relaxed_in": "r²SCAN", "starting_structure": "a calculated one from the Alexandria database"}, "ground_state": {"method": "r²SCAN", "program": "dft", "energy_above_hull_meV_per_atom": 51, "magnetic_order": "ferromagnetic"}, "notes_on_the_results": {"notes": ["Every transition is moved up by 0.50 eV, which makes the least direct gap 1.73 eV, as in HSE06. That is also its band gap.", "The transition across r²SCAN's least direct gap, at Γ, is forbidden or nearly so: its Kane energy 2|p|²/m is under 0.01 eV. The first transition at that point whose mean Kane energy is 1 eV or more lies 1.12 eV higher.", "Some polarisation reaches 1 per μm at 1.99 eV, and at 2.19 eV all of them do, a spread of 0.20 eV. The first polarisation lies along b and the last nearly perpendicular to the bc plane, 90° apart.", "Up to 9 eV, the mean ε₂, smoothed, has a peak of 9.0 at 4.8 eV.", "Light of 589 nm lies above the direct gap, so the index there is the real part of a complex one, which we haven't tested and which can change fast with the wavelength. The mean index rises by 0.3417 from 656 to 486 nm, for an Abbe number of 6.4, which doesn't count, since the crystal absorbs at or near those wavelengths.", "Sunlight (AM1.5G) offers 21.6 mA/cm² above the band gap of 1.73 eV, of which a film 500 nm thick on a mirror, with no reflection at its front, absorbs 14.4. With only the radiative loss of a perfect absorber with that gap, a film's efficiency would be 18.8%.", "The remaining notes are on the crystal's structure and ground state.", "Without a U, the gap in r²SCAN of a compound with moments on an open d shell can be several times too narrow."]}, "run_times": {"this_property": ["HSE06 single point with band energies (20 atoms, 24 k-points, bands at 7 k-points, spin-polarised): 85 s on 16 vCPUs (AMD EPYC).", "r²SCAN single point with independent-particle optics, 2 runs (20 atoms, 128 k-points, spin-polarised): 1.7 min (1 k-point for the optics, 87 empty bands) and 34 min (137 empty bands) on 16 vCPUs (AMD EPYC).", "Together these used 9.9 vCPU-hours."]}}